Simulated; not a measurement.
{"formula": "K2UI2Cl4", "space_group": "C2/m", "property": "magnetic ordering temperature, exchange couplings and magnons", "method": {"name": "r²SCAN+U (U = 1 eV on uranium) fit to collinear orders' energies, with a classical Monte Carlo", "program": "The DFT code and UppASD 6.0.2", "known_error": "Our tests had too few crystals with such spins to give its error."}, "notes": ["These values belong to the calculated collinear order, which may well not be the real one, and another order would have others.", "The couplings are from the energies of collinear orders, with the relaxed crystal held. 14 runs were made, in cells of up to 36 atoms. The k-meshes have 9 to 18 points.", "The Curie–Weiss temperature is much rougher than an ordering temperature, and can have the wrong sign where couplings compete.", "With the same couplings, quantum spins S would have mean-field and Curie–Weiss temperatures (S + 1)/S times as large as these classical ones.", "With a U the couplings and magnons may still be too strong. Classical spins order too low, which can hide that in the temperature.", "The remaining notes are on the crystal's structure and ground state.", "The ground state's moments on uranium are the spins alone, without the orbital moments that spin–orbit coupling brings. The real moments on uranium, and their order, may be quite different, or they may vanish.", "In our tests on UO₂, CeO₂ and CeF₃, the gap in r²SCAN+U was about 1 to 3 eV too narrow (against the measured gaps in Chen and Kaltsoyannis, J. Phys. Chem. C 126, 11426, 2022; Lukens et al., Chemical Science, 2023; and Itoh et al., Journal of Luminescence, 2009).", "With spin–orbit coupling a gap in r²SCAN+U is usually too narrow, so it needn't be nearer the real one than the gap without.", "r²SCAN+U can choose the wrong magnetic order, or give one to a crystal that really has none."], "caution": "The crystal's structure or ground state is in some doubt; see the notes after the results.", "structure": {"cell": {"a": 13.416, "b": 7.419, "c": 8.12, "beta": 123.46}, "sites": [["K", "4i", 0.2462, 0, 0.79], ["U", "2a", 0, 0, 0], ["I", "4i", 0.2574, 0, 0.3602], ["Cl", "8j", 0.0631, 0.2463, 0.844]], "relaxed_in": "r²SCAN+U (U = 1 eV on uranium)", "starting_structure": "a calculated one from the Alexandria database"}, "values": {"curie_temperature_K": null}, "ground_state": {"method": "r²SCAN+U", "program": "dft", "energy_above_hull_meV_per_atom": 9, "magnetic_order": "ferromagnetic", "kind_of_order_is_decided_in_this_method": false}, "notes_on_the_results": {"notes": ["Because of the f moments of U, none of the figures below is given as a value.", "They are fitted to E = −Σ J e·e over pairs of unit vectors, so a positive J favours parallel spins. There are 4 couplings, out to 8.1 Å, which take in those of longer bonds. Of the couplings, 1 is too small to tell from none, and taken as none. The fit misses the energies by 0.00 meV per spin, where those energies span 0.18 meV per spin. The spins are U 2.0 μB, by the orders' net moments. Spin–orbit coupling is left out, and the functional describes the f moments of U badly, so what follows may be far from the truth.", "The chief couplings in meV, each with the first atom's number of such neighbours: U–U −0.02 (2 at 7.42 Å), +0.04 (4 at 7.67 Å), +0.01 (4 at 8.04 Å).", "All of one atom's couplings add up to: U +0.14 meV.", "In the model this order is stable against every small turn, so no spiral, canting or other order lies lower.", "In a classical Monte Carlo (UppASD) it orders at 0.33 K, against 0.53 K in mean field. The Curie–Weiss temperature is +0.53 K for these classical spins.", "Magnons, by UppASD's linear spin-wave theory without anisotropy: their band is 0.35 meV wide, and the stiffness D of ħω = Dq² is 0.71 meV Å², the geometric mean of three principal values that run from 0.16 to 3.4. That is an exchange stiffness A of 0.00 pJ/m.", "The remaining notes are on the crystal's structure and ground state.", "The magnetic order is undecided, since the lowest states are too close to rank with confidence. The spins lie 7.4 Å or more apart and hardly couple, so they would be paramagnetic at all but the lowest temperatures.", "The gap depends on the order: in r²SCAN+U and on the same k-points, another state, with opposed spins and no net moment, has a gap that is 0.08 eV wider."]}, "run_times": {"this_property": ["r²SCAN+U single point, 8 runs (spin-polarised): from 43 s (36 atoms, 9 k-points) to 2.5 min (36 atoms, 12 k-points) on 16 vCPUs, summing to 12 min.", "r²SCAN+U single point, 6 runs (18 atoms, spin-polarised): from 59 s to 3.7 min (both of those: 18 k-points) on 4 vCPUs, summing to 13 min.", "UppASD, classical Heisenberg Monte Carlo temperature scan with the model's ground state and spin waves (1 spin and 5 couplings per cell, supercells of some thousands of spins): 35 s on 16 vCPUs (AMD EPYC).", "Together these used 4.1 vCPU-hours."]}}